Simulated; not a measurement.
{"formula": "V4W4Mo5", "space_group": "C2/m", "property": "electric field gradients and quadrupole couplings", "method": {"name": "r²SCAN", "program": "dft", "known_error": "In our tests on 74 crystals, 83 quadrupole couplings of various elements lay typically 10% from the measured ones, and within 25% four times in five, though small ones can be far off."}, "notes": ["The gradients are for atoms at rest. Vzz is the tensor's principal value of largest size. A coupling is the size of eQVzz/h, for the isotope's tabulated quadrupole moment Q (Stone, IAEA, INDC(NDS)-0833, 2021). A site's number counts its element's sites in the structure's order.", "Spin–orbit coupling is left out, which can move the gradients at and beside W. In our tests it moved some heavy elements' by next to nothing, and Bi's in Bi₂Se₃ by over half.", "We haven't compared a gradient at W1 and W2 with measurement, so the known error doesn't cover it."], "caution": "Some of these results are doubtful; see the notes after them.", "structure": {"cell": {"a": 12.795, "b": 4.401, "c": 8.062, "beta": 120.97}, "sites": [["V", "4i", 0.0754, 0, 0.6878], ["V", "4i", 0.3871, 0, 0.4634], ["W", "4i", 0.1534, 0, 0.3875], ["W", "4i", 0.2324, 0, 0.0797], ["Mo", "2a", 0, 0, 0], ["Mo", "4i", 0.3057, 0, 0.7667], ["Mo", "4i", 0.462, 0, 0.1597]], "relaxed_in": "r²SCAN", "starting_structure": "a calculated one from the Alexandria database"}, "values": {"sites": {"V1": {"Vzz_1e21_V_per_m2": 0.69, "asymmetry": 0.74, "Vzz_axis": "along b", "isotope": "51V", "quadrupole_coupling_size_MHz": 0.862, "highest_NQR_line_MHz": 0.174}, "V2": {"Vzz_1e21_V_per_m2": -0.51, "asymmetry": 0.63, "Vzz_axis": "at 15° to its shortest bond (to Mo)", "isotope": "51V", "quadrupole_coupling_size_MHz": 0.636, "highest_NQR_line_MHz": 0.13}, "W1": {"Vzz_1e21_V_per_m2": -1.67, "asymmetry": 0.27}, "W2": {"Vzz_1e21_V_per_m2": 3.53, "asymmetry": 0.56}, "Mo1": {"Vzz_1e21_V_per_m2": 1.75, "asymmetry": 0.35, "isotope": "95Mo", "quadrupole_coupling_size_MHz": 0.931, "highest_NQR_line_MHz": 0.273}, "Mo2": {"Vzz_1e21_V_per_m2": 1.59, "asymmetry": 0.1, "isotope": "95Mo", "quadrupole_coupling_size_MHz": 0.845, "highest_NQR_line_MHz": 0.253}, "Mo3": {"Vzz_1e21_V_per_m2": -0.85, "asymmetry": 0.82, "isotope": "95Mo", "quadrupole_coupling_size_MHz": 0.452, "highest_NQR_line_MHz": 0.123}}}, "ground_state": {"method": "r²SCAN", "program": "dft", "energy_above_hull_meV_per_atom": 34, "magnetic_order": "none"}, "notes_on_the_results": {"notes": ["At V1, a coarser mesh of k-points changes the gradient by 12%.", "At V2, a coarser mesh of k-points changes the gradient by 13%.", "By Löwdin's projections, V1's d orbitals hold 3.91 electrons, and dxy + dx²−y² − (dxz + dyz)/2 − dz² is +0.03, with z along the axis of Vzz; V2's d orbitals hold 3.94 electrons, and dxy + dx²−y² − (dxz + dyz)/2 − dz² is −0.01, with z along the axis of Vzz. These counts move charge from anions to cations, so they compare only between sites with like neighbours, and to about 0.03 electron. A positive imbalance makes Vzz more positive, but uneven p orbitals, which aren't counted, often outweigh it.", "At W1, W2, Mo1, Mo2 and Mo3, a coarser mesh of k-points may change the gradient by up to a quarter, or by 0.04 × 10²¹ V/m² where it is small.", "Where the asymmetry is near 1, Vzz's sign and axis say little."]}, "run_times": {"this_property": ["r²SCAN single point with electric field gradients, 2 runs (13 atoms): 10 s (450 k-points) and 29 s (1,080 k-points) on 16 vCPUs (AMD EPYC).", "r²SCAN single point (13 atoms, 450 k-points): 23 s on 16 vCPUs (AMD EPYC).", "Together these used 17 vCPU-minutes."]}}